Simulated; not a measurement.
{"formula": "ZrVP", "space_group": "Pnma", "property": "phonon-limited electrical resistivity", "method": {"name": "Harmonic phonons and their coupling to the electrons by linear response in r²SCAN, without spin–orbit coupling, and then the Boltzmann equation, whose result our own script scales to the converged plasma energy", "program": "dft", "known_error": "In our tests it gave 0.35 to 1.6 times the measured resistivities of 37 compounds, and typically 0.85 times."}, "notes": ["The mesh of phonons stands for a supercell 12 Å wide. The electrons' smearing of 0.4 eV, with which the phonons were calculated, can hide a weak charge-density wave. For the sums over the Fermi surface, the phonons and their coupling were interpolated onto a much denser mesh.", "The resistivity that is given without an axis is the inverse of the conductivity's mean over directions, the mean free path is a mean too, and the plasma energy a root mean square.", "The mean free path isn't scaled to the converged plasma energy, and its convergence with the mesh for the Fermi surface wasn't checked. With an eighth of the points on the mesh for the Fermi surface, the resistivity comes out within 1%, and the wire's differs by under 1%. The full mesh's density of states is within 3% of the converged one. The phonons' own mesh wasn't refined. At q = (0, 0, 0.5), q = (0, 0.5, 0.5), q = (0.5, 0, 0) and q = (0.5, 0.5, 0) in the reciprocal axes of the cell that is given, where a distortion would double the primitive cell, the phonons are merely interpolated, so an instability there could be missed.", "In our tests on 20 superconductors, λ in r²SCAN was typically 1.5 times the value inferred from experiment."], "values": {"resistivity_300K_microohm_cm": 43, "resistivity_by_axis_300K_microohm_cm": {"a": 40, "b": 49, "c": 40}, "resistivity_rise_300K_percent_per_K": 0.4, "resistivity_77K_microohm_cm": 3.8, "resistivity_of_8nm_wire_along_best_of_three_axes_300K_microohm_cm": 65, "current_weighted_mean_free_path_300K_nm": 5.9, "drude_lifetime_300K_fs": 15, "electronic_thermal_conductivity_by_wiedemann_franz_300K_W_per_m_K": 17, "plasma_energy_eV": 2.7, "plasma_energy_by_axis_eV": {"a": 2.9, "b": 2.5, "c": 2.8}, "root_mean_square_fermi_speed_1e6_m_per_s": 0.32, "states_of_both_spins_at_fermi_level_per_eV_per_atom": 0.43, "electron_phonon_coupling_lambda": 0.32, "transport_electron_phonon_coupling": 0.3, "phonon_energy_below_which_half_of_the_transport_coupling_lies_meV": 27, "phonon_energy_below_which_half_of_the_resistivity_at_77K_lies_meV": 22}, "structure": {"cell": {"a": 6.612, "b": 3.51, "c": 7.9}, "sites": [["Zr", "4c", 0.0407, 0.25, 0.1691], ["V", "4c", 0.1283, 0.25, 0.5571], ["P", "4c", 0.2612, 0.25, 0.8634]], "relaxed_in": "r²SCAN", "starting_structure": "a calculated one from the Materials Project"}, "ground_state": {"method": "r²SCAN", "program": "dft", "energy_above_hull_meV_per_atom": 0, "magnetic_order": "none"}, "notes_on_the_results": {"notes": ["In μΩ cm, the resistivity is 1207 times the transport coupling, λ_tr, over the square of the plasma energy in eV, times 0.90 for how fully 300 K excites the phonons, and times 0.96 for the rest: the current favours the states that scatter least, and the bands change within kT of the Fermi level. The rise with temperature and the value at 77 K are by Ziman's formula, which at 77 K lay 10 to 80% above the full Boltzmann equation in our tests.", "The wire is a square one along a, the best of three directions at right angles, whose walls scatter every electron diffusely. Wires in other directions may differ: in our two tests on cubic metals, they gave up to 7% more in NiAl, and about twice as much in ReO₃."]}, "run_times": {"this_property": ["r²SCAN single point, 2 runs (12 atoms): 9 s (60 k-points) and 20 s (480 k-points) on 4 vCPUs (Intel Xeon).", "r²SCAN relaxation (12 atoms, 216 k-points, 3 steps): 35 s on 4 vCPUs (Intel Xeon Platinum 8488C).", "r²SCAN DFPT electron–phonon coupling with its ground state, Boltzmann resistivity and Eliashberg equations (12 atoms, 216 k-points, 8-point q-mesh, 4,096-point fine k- and q-mesh): 50 min on 60 vCPUs (Intel Xeon).", "Together these used 50 vCPU-hours."]}}